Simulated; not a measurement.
{"formula": "SrRuO3", "space_group": "R-3c", "property": "electric field gradients and quadrupole couplings", "method": {"name": "r²SCAN", "program": "dft", "known_error": "In our tests on 74 crystals, none a known magnet or with a U, 83 quadrupole couplings lay typically 10% from the measured ones, but small ones can be far off, and in four salts with nearly degenerate d orbitals Fe's Mössbauer splittings were mostly 1.6 to 3 times too large."}, "notes": ["The gradients are for atoms at rest. Vzz is the tensor's principal value of largest size. A coupling is the size of eQVzz/h, for the isotope's tabulated quadrupole moment Q (Stone, IAEA, INDC(NDS)-0833, 2021).", "The gradients are those of the magnetic state, whose order, uneven filling of the orbitals or slight distortion can give a site a gradient or an asymmetry that the structure's symmetry forbids. Where it makes a site's atoms differ, the largest is given. An NQR line leaves out the hyperfine field of that order, which would split it.", "The remaining notes are on the crystal's structure and ground state.", "Without a U, r²SCAN can turn an insulating oxide or halide with moments into a metal.", "r²SCAN can give a metal moments that are too large, or that the real one lacks, and can choose the wrong order."], "caution": "Some of these results are doubtful; see the notes after them.", "structure": {"cell": {"a": 5.598, "c": 13.414}, "sites": [["Sr", "6a", 0, 0, 0.25], ["Ru", "6b", 0, 0, 0], ["O", "18e", 0.447, 0, 0.25]], "relaxed_in": "r²SCAN", "starting_structure": "a calculated one from the Open Quantum Materials Database"}, "values": {"sites": {"Sr": {"Vzz_1e21_V_per_m2": 2.9, "asymmetry": 0.0, "isotope": "87Sr", "quadrupole_coupling_size_MHz": 21.4, "highest_NQR_line_MHz": 3.57}, "Ru": {"Vzz_1e21_V_per_m2": -0.88, "asymmetry": 0.0, "isotope": "101Ru", "quadrupole_coupling_size_MHz": 9.8, "highest_NQR_line_MHz": 2.94}, "O": {"Vzz_1e21_V_per_m2": 10.1, "asymmetry": 0.02, "Vzz_axis": "towards a neighbouring Ru", "isotope": "17O", "quadrupole_coupling_size_MHz": 6.25, "highest_NQR_line_MHz": 1.87}}}, "ground_state": {"method": "r²SCAN", "program": "dft", "energy_above_hull_meV_per_atom": 0, "magnetic_order": "ferromagnetic"}, "notes_on_the_results": {"notes": ["Among the atoms of O, Vzz lies along 3 different directions.", "By Löwdin's projections, O's p orbital along the axis of Vzz holds 1.49 electrons, and the two across it 1.72 each on average. These counts move charge from anions to cations, so they compare only between sites with like neighbours, and to about 0.03 electron. In our tests such counts followed large changes of a gradient, but not always those of about 10%.", "At Sr and Ru, a coarser mesh of k-points may change the gradient by up to a quarter, or by 0.04 × 10²¹ V/m² where it is small.", "The remaining notes are on the crystal's structure and ground state.", "The Ru ions lie on a symmetry axis and, by a rough count from the net moment, may have their d level partly filled, and no run started from a Jahn–Teller distortion that alternates from ion to ion. So r²SCAN could have missed a gap that needs such a distortion, or an order of the orbitals or charges.", "The ground state leaves out spin–orbit coupling, which is strong on Ru, and can change or remove the moments, and with them the order and any gap."]}, "run_times": {"this_property": ["r²SCAN single point with electric field gradients, 2 runs (10 atoms, spin-polarised): 24 s (12×12×12 k-mesh) and 30 s (15×15×15 k-mesh) on 16 vCPUs (AMD EPYC).", "r²SCAN single point (10 atoms, 9×9×9 k-mesh, spin-polarised): 14 s on 16 vCPUs (AMD EPYC).", "Together these used 18 vCPU-minutes."]}}